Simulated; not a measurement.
{"formula": "C5H9GdN2O8", "space_group": "C222_1", "property": "refractive index and optical absorption", "method": {"name": "r²SCAN+rVV10 by independent particles, moved to HSE06's gap, without excitons, local fields, phonons or spin–orbit coupling", "program": "dft", "known_error": "We have no test on magnets, and in our tests on 54 other crystals with direct gaps over 1.2 eV, it missed the refractive index measured below the gap by 3% on average."}, "notes": ["In a magnet one shift for all transitions is crude, and those within an ion's own shell, which colour many such crystals, are missing. r²SCAN+rVV10 misplaces the f levels of Gd, so the transitions from or to them are unreliable.", "The onsets share the error of HSE06's gap. In our tests on 19 crystals other than halides to which it gave over 6 eV, HSE06 missed the measured gap, mostly an edge of absorption, by 0.65 eV on average, and was usually too narrow.", "Coordinates of k are in the reciprocal axes of the conventional cell.", "The remaining notes are on the crystal's structure and ground state.", "The gap in r²SCAN+rVV10 is typically 20 to 30% too narrow, by our tests.", "r²SCAN+rVV10 can choose the wrong magnetic order, or give one to a crystal that really has none."], "caution": "The crystal's structure or ground state is in some doubt; see the notes after the results.", "values": {"refractive_index_at_long_wavelengths": 1.59, "electronic_permittivity": 2.52, "refractive_index_at_589_nm": 1.61, "refractive_index_at_589_nm_by_polarisation": {"along a": 1.61, "along b": 1.63, "along c": 1.57}, "birefringence_at_long_wavelengths": 0.062, "birefringence_at_589_nm": 0.063, "abbe_number": 50, "onset_of_direct_absorption_at_1_per_μm_eV": 6.47, "onset_above_band_gap_eV": 0.08, "onset_of_direct_absorption_at_10_per_μm_eV": 6.7, "direct_absorption_at_589_nm_per_μm": 0, "efficiency_of_an_ideal_solar_cell_0.5_μm_thick_by_direct_absorption_percent": 0.0}, "structure": {"cell": {"a": 6.665, "b": 18.621, "c": 8.437}, "sites": [["N", "8c", 0.1391, 0.0605, 0.1672], ["H", "4a", 0.7402, 0, 0], ["H", "4b", 0, 0.1516, 0.25], ["H", "4b", 0, 0.8151, 0.25], ["H", "8c", 0.1572, 0.0061, 0.1726], ["H", "8c", 0.1863, 0.2114, 0.4556], ["H", "8c", 0.2352, 0.0909, 0.1013], ["Gd", "4b", 0, 0.3569, 0.25], ["C", "4a", 0.5745, 0, 0], ["C", "4b", 0, 0.0931, 0.25], ["C", "4b", 0, 0.8743, 0.25], ["C", "8c", 0.2264, 0.2574, 0.5321], ["O", "8c", 0.0155, 0.4498, 0.4317], ["O", "8c", 0.1637, 0.0942, 0.7249], ["O", "8c", 0.1764, 0.3188, 0.4859], ["O", "8c", 0.1808, 0.2551, 0.1585]], "relaxed_in": "r²SCAN+rVV10", "starting_structure": "a measured one from the Crystallography Open Database"}, "ground_state": {"method": "r²SCAN+rVV10", "program": "dft", "energy_above_hull_meV_per_atom": 129, "magnetic_order": "antiferromagnetic", "kind_of_order_is_decided_in_this_method": false}, "notes_on_the_results": {"notes": ["Every transition is moved up by 1.36 eV, which makes the least direct gap 6.44 eV, as in HSE06. The band gap in HSE06 is 6.38 eV, and without phonons nothing is absorbed between the two.", "The transition across r²SCAN+rVV10's least direct gap, at the zone-boundary point k = (0.5, 0.5, 0), is weak: its Kane energy 2|p|²/m is 0.01 eV, as a mean over polarisations (0.00 along a, 0.03 along b and 0.00 along c). That is summed over the 2 transitions within about 0.03 eV of the lowest. The first transition at that point whose mean Kane energy is 1 eV or more lies 0.81 eV higher.", "The polarisations' onsets lie close together: their spread, from where one reaches 1 per μm to where all do, is 0.05 eV.", "Up to 13 eV, the mean ε₂, smoothed, has peaks of 3.1 at 7.3 eV, 2.5 at 7.8 eV and 2.5 at 10.7 eV.", "The remaining notes are on the crystal's structure and ground state.", "The magnetic order is undecided, since the lowest states are too close to rank with confidence.", "The gap depends on the order: in r²SCAN+rVV10 and on the same k-points, another state, with a net moment of 7.0 μB per formula unit, has a gap that is 0.06 eV narrower."]}, "run_times": {"this_property": ["HSE06 single point with band energies (50 atoms, 15 k-points, bands at 7 k-points, spin-polarised): 3.6 min on 16 vCPUs (AMD EPYC).", "r²SCAN+rVV10 single point with independent-particle optics, 2 runs (50 atoms, 72 k-points, spin-polarised): 3.1 min (1 k-point for the optics, 107 empty bands) and 27 min (149 empty bands) on 16 vCPUs (AMD EPYC).", "Together these used 8.9 vCPU-hours."]}}